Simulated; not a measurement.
{"film": "amorphous In–Ga oxide (In:Ga = 1:1)", "defect": "an oxygen vacancy", "method": "Plane-wave PAW DFT in VASP 6.6.1, with the potentials In_d, Ga_d_GW, Zn, O and H, at 450 eV, in a periodic amorphous cell of about 72 metal atoms, made self-consistent at the one k-point (¼, ¼, ¼). Each run begins with a rough one in PBEsol, which in a charged cell gives a BRMIX warning, as it starts from neutral atoms. Every run is a single point at a structure that r²SCAN relaxed in our DFT code, in a cell that a learned potential had quenched. A defect's structure is a minimum from a search about one site. It needn't be the lowest there, nor its charge the stable one. The cell has one defect for about 100 O, and a uniform background cancels any charge. Its O are matched to the perfect film's by the least movement, which also names any vacant site, and a distance from the defect is from the nearest of that site and its H. The O K edge is the absorption of X-rays by one O's 1s electron, in the dipole approximation, as the mean of three polarisations. The cell is made self-consistent, without spin, with a whole 1s electron or half of one taken from that O and from the cell, in the meta-GGA r²SCAN or LAK. With that density held, the empty levels are found at four special k-points. A line's energy is its level, plus the cost in total energy of the whole hole in the same functional, plus one constant for each method, which puts crystalline ZnO's highest peak at 537.6 eV, the median of seven published spectra, which span 1.1 eV. Lines are Gaussians, 1 eV wide at half height, and there are no vibrations or excitations of a second electron. Everything is for 528 to 548 eV. The edge is where the cross-section first reaches 0.25 Mb, the mean energy is weighted by it, and a peak is a maximum that stands out by 3% of the highest. An initial-state shift is the depth of r²SCAN's 1s level with no hole, less the mean in the perfect cell. For that, the levels of the half of the atoms that lie furthest from the defect are aligned with the perfect cell's. The O is the hydroxyl's, or at a vacancy the one within 4 Å whose level the vacancy changes most, up or down. It's compared with the O at the same site of the perfect film. A film's spectrum would be the mean over all its O. In, Ga and Zn count as bonded to O within 2.65, 2.35 and 2.5 Å, and to H within 2.45, 2.2 and 2.25, and H to O within 1.3.", "film's_making": "The film is modelled by 8 cubic, periodic and stoichiometric cells of 180 atoms, with no surface and no hydrogen of their own. A learned potential cooled each from a melt, at 10 K/ps from 1,900 to 700 K, at no pressure. r²SCAN relaxed the cells to zero pressure, though a cube keeps a shear stress of about 1 GPa, and aged them: it put a vacancy (neutral, and +2) or a proton at each O, or a hydride beside each metal atom, relaxed, undid that and relaxed again, and kept any form that was over 0.04 eV lower with no O–O or metal–metal bond. A wider search can still find lower ones. A sputtered or ALD film isn't made so, and its structure may differ.", "known_errors": "At three sites in r²SCAN with a whole hole, a 3×3×3 mesh in place of the four k-points changed the cross-section by 1% on average, and moved the edge and peaks by at most 0.1 eV, though a faint peak can come or go. No larger cell was tried, and no second code has repeated a spectrum.", "lab_check": "Six measured peaks of crystalline β-Ga₂O₃, In₂O₃ and Mg(OH)₂ were compared with our nearest ones. On the scale that we had fixed beforehand, from the highest peaks of ZnO and MgO, r²SCAN's with a whole hole were 1.0 eV off on average, or 30% of the peaks' spacing, which misses our bar of 15%. That matched different peaks of MgO, so after seeing the spectra we set the scale here on ZnO alone. On it the miss is 0.5 eV (15%) with a whole hole in either functional, which is no fresh test. Half a hole does as well on the oxides, but gives no separate first peak in the hydroxide. The heights weren't checked, and we found no measured spectrum of a film like these or of a defect.", "series": "O K edges: oxygen vacancies in amorphous In–Ga oxide (In:Ga = 1:1)", "cell": {"name": "cell 7, site 133", "atoms_with_no_defect": "In36 Ga36 O108", "side_Å": 13.26, "film's_density_g/cm³": 6.02}, "charge": "0", "metals_about_the_vacant_site_in_the_perfect_film": "In3Ga", "atoms_within_4_Å_of_the_defect_or_described_below,_by_their_numbers_in_this_cell,_xyz_in_Å": "the vacant site: 0.00 0.00 0.00; In 28: 1.52 -0.22 -0.82; Ga 70: 0.25 0.31 1.80; In 34: -2.10 -0.78 0.06; O 89: -0.21 2.12 1.28; In 35: -0.34 2.44 -0.78; O 129: -2.16 1.28 -0.84; O 102: -1.53 -0.24 2.17; O 172: -1.50 -1.11 -1.93; O 177: 0.93 -1.50 2.09; O 169: 1.67 2.08 -1.02; O 145: 1.84 -2.29 -0.29; Ga 69: 0.46 -2.90 0.76; O 154: -1.33 -2.76 0.21; O 150: 1.56 0.08 -2.94; O 156: 3.59 0.10 -0.31; In 7: -1.83 0.54 -3.08; O 140: 1.00 0.90 3.45; O 115: -0.62 2.30 -3.00; In 17: -1.00 -3.09 -2.17", "about_this_form": ["In r²SCAN this form's highest filled level lies 0.3 to 0.7 eV under the conduction edge. "], "O": "atom 172", "is": "the most changed O within 4 Å", "neighbours_(and_how_many_O_each_metal_has)": "In at 2.04 Å (5 O), In at 2.06 Å (6 O), In at 2.10 Å (5 O)", "from_the_defect_Å": 2.69, "in_the_perfect_film": "In at 2.03 Å (5 O), In at 2.04 Å (6 O), In at 2.10 Å (6 O)", "moved_from_there_Å": 0.3, "initial-state_shift_in_r²SCAN_eV": -0.39, "of_which_the_change_from_the_perfect_film_eV": 0.33, "absorption_in_the_perfect_film": {"cross-section_in_Mb_at_every_0.5_eV_from_528_eV": {"r²SCAN, whole hole": "0.00 0.00 0.00 0.00 0.01 0.04 0.10 0.20 0.36 0.63 0.85 0.92 0.85 0.71 0.67 0.67 0.59 0.54 0.61 0.71 0.73 0.73 0.84 0.82 0.65 0.50 0.41 0.37 0.34 0.31 0.31 0.33 0.32 0.31 0.31 0.34 0.40 0.42 0.41 0.43 0.48", "r²SCAN, half a hole": "0.00 0.00 0.00 0.01 0.04 0.08 0.13 0.22 0.36 0.52 0.72 0.96 0.95 0.85 0.80 0.73 0.63 0.60 0.70 0.81 0.79 0.87 1.01 1.03 0.88 0.70 0.60 0.52 0.43 0.39 0.39 0.38 0.37 0.36 0.37 0.41 0.43 0.42 0.44 0.49 0.54", "LAK, whole hole": "0.00 0.00 0.00 0.00 0.01 0.04 0.10 0.20 0.38 0.64 0.86 0.95 0.90 0.75 0.67 0.64 0.55 0.51 0.59 0.67 0.67 0.69 0.78 0.75 0.61 0.49 0.41 0.37 0.34 0.30 0.31 0.33 0.32 0.31 0.31 0.35 0.41 0.41 0.40 0.43 0.46"}, "peaks_in_eV_(and_Mb)": {"r²SCAN, whole hole": "533.5 (0.92), 539.2 (0.86)", "r²SCAN, half a hole": "533.7 (0.99), 539.3 (1.04)", "LAK, whole hole": "533.5 (0.95), 539.1 (0.79)"}, "edge_eV": {"r²SCAN, whole hole": 531.7, "r²SCAN, half a hole": 531.63, "LAK, whole hole": 531.67}, "mean_energy_eV": {"r²SCAN, whole hole": 538.57, "r²SCAN, half a hole": 538.77, "LAK, whole hole": 538.54}}, "absorption_with_the_defect": {"cross-section_in_Mb_at_every_0.5_eV_from_528_eV": {"r²SCAN, whole hole": "0.00 0.00 0.00 0.00 0.01 0.05 0.13 0.28 0.54 0.83 0.90 0.80 0.75 0.75 0.67 0.61 0.57 0.52 0.55 0.62 0.64 0.64 0.68 0.67 0.56 0.43 0.36 0.34 0.33 0.30 0.30 0.35 0.38 0.41 0.46 0.52 0.61 0.60 0.52 0.46 0.42", "r²SCAN, half a hole": "0.00 0.00 0.00 0.02 0.06 0.11 0.18 0.35 0.59 0.76 0.82 0.88 0.90 0.87 0.79 0.72 0.64 0.61 0.68 0.76 0.77 0.81 0.83 0.78 0.68 0.54 0.47 0.43 0.38 0.35 0.38 0.41 0.44 0.47 0.52 0.62 0.67 0.63 0.56 0.51 0.49", "LAK, whole hole": "0.00 0.00 0.00 0.00 0.02 0.06 0.14 0.28 0.56 0.86 0.91 0.80 0.78 0.76 0.64 0.56 0.52 0.50 0.54 0.59 0.60 0.59 0.62 0.61 0.53 0.41 0.35 0.33 0.33 0.30 0.30 0.35 0.39 0.43 0.47 0.54 0.61 0.57 0.50 0.44 0.40"}, "peaks_in_eV_(and_Mb)": {"r²SCAN, whole hole": "532.8 (0.91), 539.2 (0.68), 546.2 (0.63)", "r²SCAN, half a hole": "534.1 (0.90), 538.8 (0.83), 545.9 (0.67)", "LAK, whole hole": "532.8 (0.93), 539.2 (0.62), 546.1 (0.61)"}, "edge_eV": {"r²SCAN, whole hole": 531.42, "r²SCAN, half a hole": 531.24, "LAK, whole hole": 531.41}, "mean_energy_eV": {"r²SCAN, whole hole": 538.81, "r²SCAN, half a hole": 538.83, "LAK, whole hole": 538.76}}, "change_from_the_perfect_film_eV": {"edge": {"r²SCAN, whole hole": -0.28, "r²SCAN, half a hole": -0.39, "LAK, whole hole": -0.26}, "mean energy": {"r²SCAN, whole hole": 0.24, "r²SCAN, half a hole": 0.06, "LAK, whole hole": 0.22}}, "run_times": ["r²SCAN ground state, with core levels and field gradients, in VASP, 2 runs (179 to 180 atoms): 586 to 663 s each on 16 vCPUs (AMD EPYC).", "r²SCAN single point with a core hole, and its absorption at that density, in VASP, 2 runs (179 to 180 atoms): 1,562 to 2,978 s each on 16 vCPUs (AMD EPYC).", "r²SCAN single point with half a core hole, and its absorption at that density, in VASP, 2 runs (179 to 180 atoms): 2,277 to 3,017 s each on 16 vCPUs (AMD EPYC).", "LAK single point with a core hole, and its absorption at that density, in VASP, 2 runs (179 to 180 atoms): 2,350 to 3,802 s each on 16 vCPUs (AMD EPYC, Intel Xeon).", "LAK ground state, with core levels and field gradients, in VASP, 2 runs (179 to 180 atoms): 903 to 1,007 s each on 16 vCPUs (AMD EPYC)."]}